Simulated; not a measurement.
{"formula": "YNpO4(OH)2", "space_group": "P-1", "property": "refractive index and optical absorption", "method": {"name": "r²SCAN by independent particles, moved to HSE06's gap, without excitons, local fields, phonons or spin–orbit coupling", "program": "dft", "known_error": "In our tests on 54 crystals with direct gaps over 1.2 eV, it missed the refractive index measured below the gap by 3% on average, while Abbe numbers were about a quarter too high, and absorption near the edge was often only half the measured."}, "notes": ["The onsets share the error of HSE06's gap. In our three tests on gaps that end in an empty f level, HSE06 without spin–orbit coupling lay 0 to 1.1 eV above the measured optical gap.", "Coordinates of k are in the reciprocal axes of the conventional cell.", "The remaining notes are on the crystal's structure and ground state.", "Where empty 5f levels set the gap, that in r²SCAN can be far narrower than a hybrid functional's, and we haven't tested it against measurement.", "With spin–orbit coupling a gap in r²SCAN is usually too narrow, so it needn't be nearer the real one than the gap without."], "caution": "Some of these results are doubtful; see the notes after them.", "structure": {"cell": {"a": 5.108, "b": 5.291, "c": 5.906, "alpha": 63.22, "beta": 67.24, "gamma": 63.58}, "sites": [["Y", "1a", 0, 0, 0], ["Np", "1h", 0.5, 0.5, 0.5], ["O", "2i", 0.0764, 0.7502, 0.7461], ["O", "2i", 0.2762, 0.5763, 0.2701], ["O", "2i", 0.4037, 0.1428, 0.721], ["H", "2i", 0.1009, 0.2575, 0.2708]], "relaxed_in": "r²SCAN", "starting_structure": "a calculated one from the Alexandria database"}, "values": {"refractive_index_at_long_wavelengths": 1.97, "electronic_permittivity": 3.87, "refractive_index_at_589_nm": 2.03, "refractive_index_at_589_nm_by_polarisation": {"at 58° from c": 1.82, "at 24° from a": 2.11, "at 53° from b": 2.13}, "birefringence_at_long_wavelengths": 0.281, "birefringence_at_589_nm": 0.306, "abbe_number": 22, "onset_of_direct_absorption_at_1_per_μm_eV": 3.34, "onset_above_band_gap_eV": 0.2, "onset_of_direct_absorption_at_10_per_μm_eV": 4.38, "direct_absorption_at_589_nm_per_μm": 0, "efficiency_of_an_ideal_solar_cell_0.5_μm_thick_by_direct_absorption_percent": 1.7}, "ground_state": {"method": "r²SCAN", "program": "dft", "energy_above_hull_meV_per_atom": 41, "magnetic_order": "none"}, "notes_on_the_results": {"notes": ["Every transition is moved up by 1.79 eV, which makes the least direct gap 3.16 eV, as in HSE06. That is also its band gap, to within 0.02 eV.", "The transition across r²SCAN's least direct gap, at a point near k = (0.35, 0.32, 0.37), is forbidden or nearly so: its Kane energy 2|p|²/m is under 0.01 eV. No transition at that point up to 3.0 eV higher has a mean Kane energy of 1 eV.", "Some polarisation reaches 1 per μm at 3.26 eV, and at 3.91 eV all of them do, a spread of 0.66 eV. The first polarisation lies at 59° from b and the last at 11° from c, 83° apart. In between, the strongest absorption falls back to 0.95 per μm, at 3.68 eV.", "Up to 10 eV, the mean ε₂, smoothed by 0.1 eV, has peaks of 4.4 at 4.6 eV, 3.8 at 7.5 eV and 3.8 at 8.6 eV.", "Sunlight (AM1.5G) offers 1.2 mA/cm² above the band gap of 3.14 eV, of which a film 500 nm thick on a mirror, with no reflection at its front, absorbs 0.6. With only the radiative loss of a perfect absorber with that gap, a film's efficiency would be 1.7%. That is as uncertain as the absorption near the edge.", "The shift exceeds the gap that it corrects, so the strength of the absorption near the edge is uncertain. With an empty 5f shell, the real absorption can begin far under HSE06's gap. UO₃'s begins about 1 eV under it (Wei et al., Chem. Sci. 16, 6744, 2025), and uranyl salts absorb from 2.5 eV (Skrodzki et al., Sci. Rep. 8, 11629, 2018), though our HSE06 gives UO₂F₂ a gap of 5.0 eV. If p, d or f levels of Np form a band edge, spin–orbit coupling mixes them, which can brighten a weak or forbidden transition, though not one that parity forbids, and can shrink the spread between polarisations. r²SCAN misplaces the f levels of Np, so the transitions from or to them are unreliable.", "Spin–orbit coupling, which is left out, narrows the least direct gap by 0.24 eV, and may move the onsets by as much."]}, "run_times": {"this_property": ["HSE06 single point with band energies (10 atoms, 150 k-points, bands at 9 k-points): 3.4 min on 16 vCPUs (Intel Xeon).", "r²SCAN single point with independent-particle optics, 2 runs (10 atoms, 150 k-points): 46 s (1 k-point for the optics, 31 empty bands) and 4.5 min (46 empty bands, k·p interpolation between the k-points) on 4 vCPUs (Intel Xeon).", "Together these used 76 vCPU-minutes."]}}